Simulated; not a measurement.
{"formula": "MnNi6Ga5", "space_group": "Cmmm", "property": "Bader charges", "method": {"name": "r²SCAN, with Bader's analysis of the density", "program": "our DFT code", "known_error": "In our tests on over 100 crystals, our DFT code's and VASP's mean charges of an element differed by 0.01 e in the median, and by about 0.3 e at most, in perchlorates, where our DFT code's match a calculation with all the electrons."}, "notes": ["Sites are numbered by element in the order of the structure's list, and are given only where an element's atoms differ by 0.05 e or more.", "A Bader charge is not an oxidation state: in a salt it's usually smaller, and in an alloy it also counts how the atoms share the space.", "Our own script averages the atoms' charges, and gives any maximum of the density on a bond between two like atoms of a non-metal or metalloid to those atoms.", "Electrons between the atoms, as in an electride, count as an atom's unless the density has a maximum there.", "The remaining notes are on the crystal's structure and ground state.", "r²SCAN can give a metal moments that are too large, or that the real one lacks, and can choose the wrong order."], "structure": {"cell": {"a": 4.082, "b": 12.285, "c": 5.73}, "sites": [["Mn", "2a", 0, 0, 0], ["Ni", "4l", 0, 0.5, 0.2608], ["Ni", "8n", 0, 0.1714, 0.2497], ["Ga", "2d", 0, 0, 0.5], ["Ga", "4i", 0, 0.3398, 0], ["Ga", "4j", 0, 0.3338, 0.5]], "relaxed_in": "r²SCAN", "starting_structure": "a calculated one from the Alexandria database"}, "values": {"mean_charges_e": {"Mn": 0.69, "Ni": -0.37, "Ga": 0.31}, "charges_of_unlike_sites_e": {"Ni1": -0.41, "Ni2": -0.36, "Ga1": 0.29, "Ga2": 0.28, "Ga3": 0.35}, "mean_basin_volumes_Å3": {"Mn": 10.7, "Ni": 12.2, "Ga": 12.0}}, "ground_state": {"method": "r²SCAN", "program": "our DFT code", "energy_above_hull_meV_per_atom": 31, "magnetic_order": "antiferromagnetic"}, "run_times": {"this_property": ["Our DFT code, r²SCAN single point with Bader charges (24 atoms, 288 k-points, spin-polarised): 97 s on 16 vCPUs (Intel Xeon)."]}}